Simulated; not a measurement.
{"formula": "BaSm2NiO5", "space_group": "Immm", "property": "dielectric response", "method": {"name": "r²SCAN+U (U = 2.4 eV on Ni) finite displacements for the vibrations and the Born charges, by forces and Berry phases, and HSE06 perturbation theory for the electronic permittivity, at 0 K, in its magnetic order and averaged over that order's domains", "program": "our DFT code", "known_error": "In our tests of this method on magnetic insulators in which HSE06 gave a value, most of them with a U, the electronic permittivity was typically 5% from the measured one (12 crystals, whose mean errors reached 10%), and the static one typically 7% (15, many measured at room temperature, whose mean errors reached 21%), but no tested crystal had 4f in the core."}, "notes": ["Perturbation theory here doesn't take r²SCAN with spin, so the electronic permittivity is HSE06's, on the same structure.", "The indices and the reflectance, at normal incidence, hold well below the gap and above the vibrations, and the polarisability is by Clausius and Mossotti's relation. A single permittivity is a mean over directions, and the single index and the reflectance follow from the mean electronic permittivity. The principal indices are listed lowest first, and the birefringence is their spread.", "Tensors have x along a and y in the plane of a and b, and a Born tensor is that of the atom at its site's listed position, with a row for each direction of the field. An element's sites are numbered in the structure's order.", "The listed frequencies are harmonic, at Γ and transverse, with each degenerate set given once. Stability away from Γ wasn't calculated.", "The remaining notes are on the crystal's structure and ground state.", "Sm is calculated as trivalent, with its 4f electrons held in the core, so their moment and levels are left out. Its PAW file is pslibrary's, regenerated with an added f projector that was set by agreement with VASP.", "Sm's empty 4f level may really lie below the conduction band, and narrow the gap.", "In our tests on oxides of divalent Mn or Ni, the gap in r²SCAN with a U was mostly too narrow, by up to 1.8 eV.", "r²SCAN+U can choose the wrong magnetic order, or give one to a crystal that really has none."], "structure": {"cell": {"a": 3.809, "b": 5.869, "c": 11.584}, "sites": [["Ba", "2a", 0, 0, 0], ["Sm", "4j", 0.5, 0, 0.2974], ["Ni", "2c", 0.5, 0.5, 0], ["O", "2d", 0.5, 0, 0.5], ["O", "8l", 0, 0.2409, 0.3538]], "relaxed_in": "r²SCAN+U (U = 2.4 eV on Ni)", "starting_structure": "a measured one from the Crystallography Open Database"}, "values": {"static_permittivity": 26.2, "electronic_permittivity": 4.2, "ionic_permittivity": 22.0, "refractive_index": 2.05, "principal_refractive_indices": [2.032, 2.042, 2.074], "birefringence": 0.041, "reflectance_below_the_gap": 0.118, "electronic_polarisability_Å3_per_formula_unit": 16.0, "static_permittivity_tensor": [[38.9, 0, 0], [0, 22.2, 0], [0, 0, 17.6]], "electronic_permittivity_tensor": [[4.17, 0, 0], [0, 4.13, 0], [0, 0, 4.3]], "born_charges_e": [{"site": "Ba", "mean": 2.86, "tensor": [[2.78, 0, 0], [0, 3.21, 0], [0, 0, 2.58]]}, {"site": "Sm", "mean": 3.79, "tensor": [[3.71, 0, 0], [0, 3.63, 0], [0, 0, 4.02]]}, {"site": "Ni", "mean": 1.9, "tensor": [[1.86, 0, 0], [0, 1.59, 0], [0, 0, 2.24]]}, {"site": "O1", "mean": -2.35, "tensor": [[-2.52, 0, 0], [0, -1.63, 0], [0, 0, -2.89]]}, {"site": "O2", "mean": -2.5, "tensor": [[-2.39, 0, 0], [0, -2.61, 0.41], [0, 0.47, -2.49]]}], "infrared_active_frequencies_cm-1": [36, 86, 105, 113, 165, 180, 199, 268, 309, 309, 367, 416, 562, 727], "permittivity_that_each_adds": [7.77, 1.33, 0.79, 1.87, 0.04, 2.25, 1.23, 2.04, 2.1, 1.47, 0.73, 0.33, 0.0, 0.09], "other_optical_frequencies_cm-1": [123, 177, 178, 206, 256, 300, 330, 405, 421, 506], "highest_polar_longitudinal_frequency_cm-1": 759}, "ground_state": {"method": "r²SCAN+U", "program": "our DFT code", "energy_above_hull_meV_per_atom": 0, "magnetic_order_without_4f_moments": "antiferromagnetic"}, "notes_on_the_results": {"notes": ["Of the 22.0 that the ions add to the mean permittivity, 7.77 comes from the vibration at 36 cm⁻¹ (kinetic energy 76% Ba and 18% Sm), 2.25 from that at 180 cm⁻¹ (45% Ni, 28% Sm and 27% O) and 2.10 from that at 309 cm⁻¹ (70% O and 28% Sm). The polar vibrations' mean frequency, weighted by what each adds and taken over inverse squares, is 58 cm⁻¹.", "The lowest optical vibration's kinetic energy is 76% Ba and 18% Sm, and the highest one's 82% O and 18% Ni.", "The structure's symmetry forbids piezoelectricity.", "For comparison, the crystal was relaxed again and calculated wholly in PBEsol, with a U of 6.2 eV on Ni. Its volume there is 1.9% smaller. Its gap on the k-mesh is then 2.49 eV. That gives a mean electronic permittivity of 4.85 and a static one of 36.5, with the lowest vibration at 27 cm⁻¹. That relaxation, and any run in PBEsol with phonons or Berry phases, count in this record's times, but not in its values."]}, "run_times": {"this_property": ["Our DFT code, r²SCAN+U finite-difference Γ-point phonons with their ground state (18 atoms, 63 k-points, spin-polarised): 16 min on 16 vCPUs (AMD EPYC).", "Our DFT code, r²SCAN+U single point with Berry-phase polarisation, 16 runs (18 atoms, 5×5×5 k-mesh, spin-polarised): 19 to 44 s each on 16 vCPUs, summing to 8.6 min.", "Our DFT code, HSE06 single point (18 atoms, 3×3×3 k-mesh, spin-polarised): 3.1 min on 16 vCPUs (AMD EPYC).", "Our DFT code, HSE06 DFPT permittivity and Born charges with their ground state (18 atoms, 3×3×3 k-mesh, spin-polarised): 12 min on 32 vCPUs (AMD EPYC).", "Our DFT code, PBEsol+U single point (18 atoms, 32 k-points, spin-polarised): 18 s on 4 vCPUs (AMD EPYC).", "Our DFT code, PBEsol+U single point (18 atoms, 160 k-points, spin-polarised): 18 s on 16 vCPUs (AMD EPYC).", "Our DFT code, PBEsol+U relaxation (18 atoms, 32 k-points, spin-polarised, 7 steps): 37 s on 16 vCPUs (AMD EPYC).", "Our DFT code, PBEsol+U single point with band energies, 3 runs (18 atoms, 160 k-points, spin-polarised): from 13 s (bands at 27 k-points) to 24 s (bands at 69 k-points) on 16 vCPUs (AMD EPYC), summing to 57 s.", "Our DFT code, PBEsol+U DFPT Γ-point phonons, permittivity and Born charges with their ground state (18 atoms, 63 k-points, 192-point k-mesh for the field's response in a reduced basis, spin-polarised): 17 min on 16 vCPUs (AMD EPYC).", "Together these used 19 vCPU-hours."]}}